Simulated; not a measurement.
{"formula": "Dy3InC", "space_group": "Pm-3m", "property": "Seebeck coefficient against doping and temperature", "of": {"carriers": "electrons"}, "method": {"name": "Boltzmann equation at a constant relaxation time, on r²SCAN's bands with spin–orbit coupling", "program": "VASP 6.6.1 and BoltzTraP2 26.3.1", "known_error": "In our tests on six undoped semimetals at 300 K, it had the wrong sign in four, and missed the measured coefficients by 9 to 177 μV/K. In later tests with our DFT code on ScAs and WSi₂, whose bands overlap by over 1 eV, it had the right signs, and missed their small coefficients by up to 7 μV/K. Our only test on a doped crystal whose bands overlap by over 0.1 eV in r²SCAN was Cu₃SbSe₄, which is really a semiconductor, and there it missed measured coefficients by up to 340 μV/K."}, "notes": ["The bands are VASP's, with its own PAW files, since our DFT code can't give spin–orbit coupling with the PAW files that we made to hold 4f in the core. So their gap without the coupling can differ from the ground state's.", "BoltzTraP2 interpolated the bands from 119 k-points that symmetry leaves distinct, and misses further points near the edges by about 2 meV.", "Each mass is that of one parabolic band with as many electrons and the same conductivity or Seebeck coefficient. Those are of the electrons alone, and count the undoped crystal's own among them.", "While one sign of carrier conducts, the coefficient depends on how the relaxation time changes with energy, and not on its length. The second set of values has scattering in proportion to the density of states, which in doped crystals missed measurements by more, nearly always falling short, and sometimes had the wrong sign. Among undoped semimetals it had the measured sign in CoSi, NbP, NbAs, TaAs and ScAs, but on r²SCAN's bands not in Fe₂VAl.", "Doping only moves the Fermi level in the static crystal's bands, which is crude at 10²¹ per cm³. Phonon drag and polarons are left out, and whether the crystal can be so doped or so heated isn't calculated.", "The remaining notes are on the crystal's structure and ground state.", "Dy is calculated as trivalent, with its 4f electrons held in the core, so their moment and levels are left out. Its PAW file is pslibrary's, regenerated with an added f projector that was set by agreement with VASP."], "caution": "Some of these results are doubtful; see the notes after them.", "values": {"net_doping_per_cm3": [1e+18, 1e+19, 1e+20, 1e+21], "seebeck_coefficient_microvolt_per_K": {"300 K": [-45, -48, -64, -36], "600 K": [-33, -36, -59, -69], "900 K": [-25, -27, -44, -91]}, "seebeck_coefficient_with_scattering_by_density_of_states_microvolt_per_K": {"300 K": [-5, -6, -18, -18], "600 K": [-24, -25, -31, -36], "900 K": [-39, -39, -42, -48]}, "conductivity_over_relaxation_time_1e18_per_ohm_m_s": {"300 K": [8.8, 9.0, 11, 37], "600 K": [13, 13, 14, 37], "900 K": [19, 19, 20, 37]}, "undoped_seebeck_coefficient_microvolt_per_K": {"300 K": -45, "600 K": -33, "900 K": -25}, "undoped_seebeck_coefficient_with_scattering_by_density_of_states_microvolt_per_K": {"300 K": -5, "600 K": -24, "900 K": -39}, "undoped_conductivity_over_relaxation_time_1e18_per_ohm_m_s": {"300 K": 8.8, "600 K": 13, "900 K": 19}, "undoped_carriers_of_each_sign_per_cm3": {"300 K": 7e+19, "600 K": 1.4e+20, "900 K": 2.6e+20}, "fermi_level_above_the_conduction_band_bottom_eV": {"300 K": [0.08, 0.08, 0.11, 0.28], "600 K": [0.07, 0.08, 0.1, 0.27], "900 K": [0.08, 0.08, 0.1, 0.26]}, "conductivity_mass_in_electron_masses": {"300 K": [0.34, 0.35, 0.41, 0.76], "600 K": [0.51, 0.51, 0.54, 0.77], "900 K": [0.64, 0.64, 0.65, 0.8]}, "seebeck_mass_in_electron_masses": {"300 K": [0.93, 0.94, 1.0, 1.2], "600 K": [1.1, 1.1, 1.1, 1.2], "900 K": [1.2, 1.2, 1.2, 1.3]}, "highest_power_factor_over_relaxation_time_1e10_W_per_m_K2_s": {"300 K": 5.7, "600 K": 18, "900 K": 31}, "doping_at_that_power_factor_per_cm3": {"300 K": 2e+20, "600 K": 1e+21, "900 K": 1e+21}, "seebeck_coefficient_at_that_power_factor_microvolt_per_K": {"300 K": -61, "600 K": -69, "900 K": -91}, "overlap_of_these_bands_eV": 0.14}, "structure": {"cell": {"a": 4.904}, "sites": [["Dy", "3c", 0, 0.5, 0.5], ["In", "1a", 0, 0, 0], ["C", "1b", 0.5, 0.5, 0.5]], "relaxed_in": "r²SCAN", "starting_structure": "a calculated one from the Materials Project"}, "ground_state": {"method": "r²SCAN", "program": "our DFT code", "energy_above_hull_meV_per_atom": 0, "magnetic_order_without_4f_moments": "none"}, "notes_on_the_results": {"notes": ["The undoped crystal's own electrons and holes change the coefficient by 10 μV/K or more up to 10²⁰ per cm³ at 300 K, up to 10²⁰ at 600 K and up to 10²¹ at 900 K, and the second set's often at heavier doping and lower temperature too. Those values hang on the overlap, and on giving electrons and holes the same relaxation time. r²SCAN can close a real gap. In our DFT code and without spin–orbit coupling, HSE06 gives these bands no gap.", "The bands have an overlap of 0.14 eV, against an overlap of 0.19 eV without spin–orbit coupling. A narrow gap or an overlap can change much with the method, and these results with it. The 4f electrons of Dy are held in the core. That leaves out their moments, which would scatter the carriers, and their levels, which may lie in the gap and trap them.", "Within 0.3 eV of their bottom, the conduction bands have minima at a point near k = (0.19, 0, 0) (6 valleys). Here k is in the reciprocal axes of the conventional cell. Valleys with a barrier of under 15 meV between them count as one.", "If the real crystal has a gap, even HSE06 may leave it too narrow or closed, since the structure was relaxed without one, which can move the bonds that set it.", "The undoped values hang on the overlap, and the coefficient above all on the assumption that electrons and holes have the same relaxation time.", "The highest power factor is sought among the dopings of 10¹⁷ to 10²¹ per cm³ that give the coefficient the carriers' own sign, and leave the Fermi level within 0.5 eV of the overlap. At 600 and 900 K it is still rising at one of those limits. At 300, 600 and 900 K its coefficient is under 100 μV/K in size, so the carriers' own conduction of heat would leave a poor thermoelectric.", "The remaining notes are on the crystal's structure and ground state.", "The ground state's bands, in r²SCAN, touch or overlap only slightly, and that functional can close a real gap."]}, "run_times": {"this_property": ["VASP, r²SCAN single point, 2 runs (5 atoms): 20 s (54 k-points, light settings) and 27 s (500 k-points) on 4 vCPUs (AMD EPYC).", "VASP, r²SCAN single point with band energies (5 atoms, 500 k-points, bands at 235 k-points): 4.0 min on 4 vCPUs (AMD EPYC).", "VASP, r²SCAN+SOC single point with band energies, 4 runs (5 atoms, 500 k-points): from 2.2 min (bands at 6 k-points) to 3.6 min (bands at 53 k-points) on 16 vCPUs, summing to 12 min.", "BoltzTraP2, band interpolation and Boltzmann transport (5 atoms, 8 bands, 119 irreducible k-points): 8 s on 4 vCPUs (Intel Xeon).", "BoltzTraP2, band interpolation and search for valleys (5 atoms, 8 bands, 119 irreducible k-points): 8 s on 4 vCPUs (Intel Xeon).", "Together these used 3.4 vCPU-hours."]}}